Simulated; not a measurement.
{"material": "amorphous Si₅₀La₃₁Zr₁₉ oxynitride with 39% N", "nominal_atomic_percent": {"La": 12.19, "N": 23.67, "O": 37.02, "Si": 19.65, "Zr": 7.47}, "how_its_cells_were_made": "The learned potential PET-MAD-S 1.6 cooled 6 melts of about 100 atoms (starting temperature 3700 to 4200 K) at 81 to 93 K/ps, with its pressure corrected to DFT's, to 45% of their starting temperature, and then to 300 K in a few ps. VASP, in r²SCAN+rVV10 without spin, then relaxed each glass's atoms and volume at 0 K. Springs kept the hot anions from pairing. So fast a quench leaves more disorder than a real glass has, and the composition may really crystallise or unmix.", "cell": "Number 2 of 6. One cell's values scatter about the glass's.", "atoms_in_the_cell": {"La": 12, "N": 24, "O": 36, "Si": 20, "Zr": 7}, "structure": {"method": "A learned potential's quench, last relaxed in r²SCAN+rVV10 by our DFT code.", "cubic_cell_side_angstrom": 11.135, "positions_angstrom": {"La": [[8.82, 1.52, 9.85], [0.98, 4.02, 4.01], [0.37, 1.03, 1.53], [8.73, 4.04, 1.59], [3.51, 10.5, 3.85], [9.35, 10.71, 6.88], [3.29, 6.65, 5.13], [6.68, 7.9, 5.19], [0.78, 4.38, 10.72], [5.63, 1.25, 0.98], [10.41, 8.88, 10.91], [3.1, 7.63, 9.1]], "N": [[5.62, 5.74, 4.84], [1.26, 7.4, 6.83], [4.36, 3.27, 2.68], [8.43, 7.7, 1.02], [9.84, 6.71, 8.41], [7.26, 0.02, 2.83], [7.91, 4.37, 5.95], [9.82, 4.16, 4.19], [2.0, 0.72, 9.35], [4.34, 6.81, 2.55], [5.21, 4.59, 7.37], [6.23, 5.02, 0.78], [10.36, 7.2, 3.05], [10.37, 10.87, 9.08], [5.28, 3.06, 5.52], [8.37, 8.57, 3.65], [10.83, 4.91, 6.57], [1.8, 6.19, 2.88], [7.39, 6.11, 8.33], [5.04, 6.13, 9.7], [7.81, 8.41, 9.61], [4.31, 9.72, 9.69], [10.72, 9.21, 5.29], [9.49, 3.73, 8.68]], "O": [[9.99, 2.21, 6.43], [10.85, 4.91, 1.76], [5.83, 8.22, 0.51], [5.71, 8.82, 2.89], [8.68, 5.35, 10.57], [5.26, 1.03, 3.87], [4.99, 7.31, 7.28], [7.7, 0.79, 5.34], [10.46, 2.53, 0.17], [1.64, 3.17, 1.85], [2.81, 3.32, 9.83], [2.86, 4.39, 5.74], [6.89, 10.67, 0.07], [9.53, 1.66, 3.08], [7.96, 1.86, 1.01], [6.88, 3.13, 3.44], [9.25, 6.79, 5.39], [7.47, 0.12, 8.43], [3.18, 7.8, 0.67], [8.13, 8.61, 6.96], [3.02, 5.19, 0.56], [2.38, 1.46, 3.55], [2.41, 9.01, 5.15], [3.99, 9.92, 1.6], [3.34, 2.38, 7.44], [0.84, 2.85, 8.15], [5.64, 2.63, 10.42], [3.19, 1.24, 1.06], [0.52, 6.97, 0.54], [1.45, 9.33, 9.58], [7.75, 5.92, 2.96], [1.08, 10.19, 0.88], [9.38, 10.77, 1.27], [5.75, 10.1, 5.14], [1.07, 10.26, 7.14], [1.21, 5.78, 8.86]], "Si": [[9.85, 8.09, 4.44], [9.41, 5.17, 5.51], [8.7, 7.21, 2.58], [5.36, 2.66, 3.91], [2.29, 2.26, 8.71], [2.94, 6.43, 1.62], [8.89, 5.27, 8.94], [8.55, 0.78, 2.11], [4.61, 8.33, 1.62], [6.21, 4.52, 5.89], [1.04, 8.93, 6.11], [2.97, 2.35, 2.27], [0.26, 6.28, 7.63], [5.64, 6.04, 8.13], [8.35, 7.62, 8.22], [6.6, 0.09, 4.38], [0.89, 10.68, 8.74], [4.02, 3.57, 6.58], [10.59, 3.4, 7.44], [0.31, 6.41, 2.06]], "Zr": [[6.98, 6.67, 10.76], [2.84, 10.46, 10.88], [4.65, 4.33, 10.64], [8.59, 2.67, 4.88], [5.71, 5.27, 2.73], [6.4, 9.91, 9.43], [7.3, 9.34, 1.68]]}}, "density": {"method": "The volume that VASP's r²SCAN+rVV10 gave after the learned potential's quench.", "known_error": "It was 4% from the measured density (root mean square) in 45 oxide glasses and dense films.", "g_per_cm3": 4.55}, "thermal_conductivity": {"method": "Calculated by the harmonic theory of Allen and Feldman, in r²SCAN+rVV10 without spin, by our plane-wave PAW DFT code. That relaxed the cell's atoms again at its volume, to 0.003 eV/Å, and found its force constants by perturbation theory, at 500 eV and Γ. They were interpolated to 4×4×4 wavevectors, with the long-ranged forces of the Born charges. A mode's diffusivity sums its couplings to the others by the heat flux, and we gave that sum's delta function a Gaussian's standard deviation of 1.3 meV, which is four spacings of the lower half of the modes. The modes have Bose–Einstein statistics, and the structure is frozen at every temperature. Anharmonicity, the long free paths of sound waves, any electrons' heat and a film's interfaces are left out.", "known_error": "It usually reads low, and it failed its check on films. For about 55 bulk oxide glasses at room temperature, it gave a median 0.8 of the measured value, and 0.65 to 1.1 for eight in ten. About a quarter of those were measured as diffusivities, which we multiplied by our own heat capacities. For 19 oxide and nitride films the median was 0.8 too, but that range was 0.5 to 1.6, and it predicted the changes between one laboratory's films no better than assuming none. In–Zn and In–Ga–Zn oxides read 0.45 to 0.75, and no oxide of Hf or Zr could be checked. Other temperatures are nearly unchecked, and the cold values can be much lower still, as Si₃N₄'s was at 100 K.", "cautions": ["Some of these results are doubtful; see the notes after them."], "at_300_k_w_per_m_k": 0.675, "along_x_y_and_z_at_300_k_w_per_m_k": [0.75, 0.667, 0.606], "by_temperature_w_per_m_k": {"100 K": 0.323, "150 K": 0.452, "200 K": 0.549, "250 K": 0.621, "300 K": 0.675, "400 K": 0.745, "500 K": 0.787, "600 K": 0.813}, "notes_on_the_results": {"cautions": ["In this cell, some interpolated modes away from Γ are imaginary, and are left out."]}}, "dielectric_response": {"method": "Perturbation theory in r²SCAN+rVV10 by our DFT code, on a shifted 2×2×2 mesh, with the ions' part from the harmonic modes at Γ. One soft mode can dominate that part in a cell.", "known_error": "These weren't themselves checked against measurements. In 356 oxide cells both constants were a median 2% above those of a method in VASP, whose static constant erred by about 25% against measured oxides. That one was 1.6 to 1.8 times too high for five of nine films with much La or Zr, and only 0.4 to 0.6 of the four highest measured constants, those of Nb₂O₅, SrTa₂O₆, LaLuO₃ and a bismuth borate.", "electronic_dielectric_constant": 4.12, "static_dielectric_constant": 15.7, "mean_born_charges_e": {"La": 4.12, "N": -2.64, "O": -2.28, "Si": 3.21, "Zr": 4.57}}, "run_times": ["r²SCAN+rVV10 relaxation, perturbation theory with a field and Allen–Feldman sums in our DFT code (99 atoms): 559 s on 16 vCPUs (AMD EPYC)."]}